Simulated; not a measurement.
{"formula": "CuGeAs2", "space_group": "I-42d", "property": "relaxed structure and formation energy", "method": {"name": "r²SCAN", "program": "dft", "known_error": "On compounds other than oxides and halides in our tests, it missed measured formation enthalpies by 0.06 eV per atom and volumes by 1.6% on average. Its competing phases and elements may have used one too. Put on one zero, their energies agreed within 0.13 meV per atom in nine of ten, but about one magnetic run in fifty ended in another state."}, "notes": ["A learned potential took the relaxation's first steps, and DFT finished it. No distortion of lower symmetry was looked for, except any that an order of spins or orbitals brings, so the crystal may be unstable against one.", "The hull is built from a list of measured and predicted phases of these elements, in the same method. Most of those were relaxed by a learned potential and then loosely by DFT, which in a few left the potential's cell as it was.", "In our tests the cohesive energies of 22 transition metals missed by 0.4 eV per atom on average, and a compound carries its elements' errors in proportion.", "The states at the Fermi level are averaged over about 0.1 eV.", "The formation energy is relative to fcc Cu, diamond Ge and black As (not its usual form).", "Our list of phases has no other structure of this formula, so none was compared."], "structure": {"cell": {"a": 5.577, "c": 10.932}, "sites": [["Cu", "4a", 0, 0, 0], ["Ge", "4b", 0, 0, 0.5], ["As", "8d", 0.234, 0.25, 0.125]], "relaxed_in": "r²SCAN", "before_relaxation": {"source": "a calculated one from the Alexandria database", "space_group": "I-42d", "cell": {"a": 5.655, "c": 11.066}, "sites": [["Cu", "4a", 0, 0, 0], ["Ge", "4b", 0, 0, 0.5], ["As", "8d", 0.2327, 0.25, 0.125]]}}, "values": {"formation_energy_eV_per_atom": -0.017, "energy_above_hull_meV_per_atom": 33, "cohesive_energy_eV_per_atom": 3.4, "band_gap_eV": 0.0, "states_at_fermi_level_per_eV_per_atom": 0.52, "unenhanced_sommerfeld_coefficient_mJ_per_K2_per_mol_of_atoms": 1.21, "density_g_per_cm3": 5.59, "volume_Å3_per_atom": 21.25, "magnetic_order": "none", "dimensions_of_bonding": 3, "is_polar": false, "nearest_neighbours_Å": {"Cu–As": 2.35, "Ge–As": 2.45}, "neighbours": {"Cu": "4 As at 2.35 Å [CuAs₄ tetrahedron]", "Ge": "4 As at 2.45 Å [GeAs₄ tetrahedron]", "As": "2 Cu at 2.35 Å and 2 Ge at 2.45 Å"}, "shortest_distances_of_other_pairs_Å": {"Cu–Cu": 3.9, "Cu–Ge": 3.9, "Ge–Ge": 3.9}, "lowest_mixture_of_other_formulas": [{"formula": "CuGe2As3", "space_group": "Cc", "share_of_atoms": 0.75, "formation_energy_eV_per_atom": -0.064, "structure_is_from": "Alexandria"}, {"formula": "CuAs10", "space_group": "P-1", "share_of_atoms": 0.138, "formation_energy_eV_per_atom": -0.011, "structure_is_by_analogy": true}, {"formula": "Cu", "share_of_atoms": 0.113}], "energy_above_that_mixture_meV_per_atom": 33}, "notes_on_the_results": {"notes": ["Through its 4 As, Cu shares corners with 4 Cu (Cu–As–Cu 112°) and 8 Ge. Through its 4 As, Ge shares corners with 8 Cu and 4 Ge (Ge–As–Ge 106°).", "The relaxed crystal is itself among the listed phases, one from Alexandria.", "No lower state came from starting with parallel or opposed spins."]}, "run_times": {"relaxation_and_ground_state": ["The learned potential PET-MAD, first guess at the structure, which DFT may not use (8 atoms): 17 s on 4 vCPUs (AMD EPYC).", "r²SCAN single point, 7 runs: from 6 s (8 atoms, 200 k-points, light settings) to 79 s (16 atoms, 100 k-points, spin-polarised, light settings) on 4 vCPUs, summing to 2.8 min.", "r²SCAN single point, 3 runs (spin-polarised, light settings): from 6 s (8 atoms, 200 k-points) to 20 s (16 atoms, 128 k-points) on 16 vCPUs, summing to 46 s.", "r²SCAN single point (16 atoms, 128 k-points, spin-polarised, light settings): 4 s on one H100 GPU.", "r²SCAN relaxation (8 atoms, 245 k-points, 5 steps): 7 s on 16 vCPUs (AMD EPYC).", "r²SCAN relaxation (8 atoms, 600 k-points, 4 steps): 33 s on 4 vCPUs (Intel Xeon 6975P-C).", "r²SCAN single point with band energies (8 atoms, 245 k-points, bands at 114 k-points): 11 s on 16 vCPUs (Intel Xeon).", "Together these used 31 vCPU-minutes and 4 s of an H100."]}}